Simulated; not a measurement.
{"formula": "Mg2Pd3Ga2", "space_group": "C2/m", "property": "electric field gradients and quadrupole couplings", "method": {"name": "r²SCAN", "program": "our DFT code", "known_error": "In our tests on 74 crystals, 83 quadrupole couplings of various elements lay typically 10% from the measured ones, and within 25% four times in five, though small ones can be far off."}, "notes": ["The gradients are for atoms at rest. Vzz is the tensor's principal value of largest size. A coupling is the size of eQVzz/h, for the isotope's tabulated quadrupole moment Q (Stone, IAEA, INDC(NDS)-0833, 2021). A site's number counts its element's sites in the structure's order."], "caution": "Some of these results are doubtful; see the notes after them.", "values": {"sites": {"Mg": {"Vzz_1e21_V_per_m2": 0.43, "asymmetry": 0.31, "isotope": "25Mg", "quadrupole_coupling_size_MHz": 2.07, "highest_NQR_line_MHz": 0.611}, "Pd1": {"Vzz_1e21_V_per_m2": -6.29, "asymmetry": 0.5, "isotope": "105Pd", "quadrupole_coupling_size_MHz": 100, "highest_NQR_line_MHz": 28.8}, "Pd2": {"Vzz_1e21_V_per_m2": -2.79, "asymmetry": 0.67, "isotope": "105Pd", "quadrupole_coupling_size_MHz": 44.5, "highest_NQR_line_MHz": 12.4}, "Ga": {"Vzz_1e21_V_per_m2": 5.22, "asymmetry": 0.26, "Vzz_axis": "towards a neighbouring Ga", "isotope": "69Ga", "quadrupole_coupling_size_MHz": 21.6, "highest_NQR_line_MHz": 10.9}}}, "structure": {"cell": {"a": 9.62, "b": 4.386, "c": 5.218, "beta": 92.41}, "sites": [["Mg", "4i", 0.4154, 0, 0.7456], ["Pd", "2a", 0, 0, 0], ["Pd", "4i", 0.2864, 0, 0.2022], ["Ga", "4i", 0.132, 0, 0.5999]], "relaxed_in": "r²SCAN", "starting_structure": "a calculated one from the Alexandria database"}, "ground_state": {"method": "r²SCAN", "program": "our DFT code", "energy_above_hull_meV_per_atom": 71, "magnetic_order": "none"}, "notes_on_the_results": {"notes": ["By Löwdin's projections, Ga's p orbital along the axis of Vzz holds 0.81 electrons, and the two across it 0.93 each on average. These counts move charge from anions to cations, so they compare only between sites with like neighbours, and to about 0.03 electron. In our tests an imbalance of under 0.2 electron followed the gradient poorly.", "The gradient at Pd1 and Pd2 is what is left of large parts that cancel. In our repeats of gradients over 0.3 × 10²¹ V/m² that passed our other checks, our DFT code's and VASP's sizes differed by over a quarter at 3 of 36 sites of Pd and 12 of 55 of Pt.", "At Mg, Pd1 and Pd2, a coarser mesh of k-points may change the gradient by up to a quarter, or by 0.04 × 10²¹ V/m² where it is small.", "The remaining notes are on the crystal's structure and ground state.", "Another structure of this formula, one from Alexandria in space group C2/m too but with its atoms arranged differently, lies 50 meV per atom below the crystal."]}, "run_times": {"this_property": ["Our DFT code, r²SCAN single point with electric field gradients, 2 runs (7 atoms): 13 s (1,764 k-points) and 32 s (3,900 k-points) on 16 vCPUs (Intel Xeon).", "Our DFT code, r²SCAN single point (7 atoms, 864 k-points): 11 s on 16 vCPUs (Intel Xeon).", "Together these used 15 vCPU-minutes."]}}